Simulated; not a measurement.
{"formula": "KCuHF6", "space_group": "P1", "property": "orbital make-up of the electronic states", "method": {"name": "r²SCAN, with Löwdin's projections of the states", "program": "our DFT code", "known_error": "In our tests on 61 crystals, our DFT code and VASP agreed within 0.05 eV on a centre and 1 point on a share nine times in ten, but another choice of orbitals often changes a share by 10 to 60% of itself, and typically moves a centre by 0.1 eV, or by 0.3 for an early metal's d and 0.7 for a metal's p."}, "notes": ["Our DFT code projects the states on free atoms' orbitals, made orthogonal by Löwdin's method, and our own script averages over energy, so counts and shares are approximate.", "A shell's centre is the mean energy of the middle 80% of its filled states, over all its element's atoms, and its marks are the means around their 10% and 90% points. Its count includes its share of the bonds, so a formally empty shell has one too.", "What a shell has below the lowest energy that is counted, as in the 2s bands of N, O and F, is left out, so its count can be short.", "Energies are from the valence-band top, and states are counted down to −12 eV, or −17 for K 3p. A shell may have gaps between its marks, so its centre is a mean and needn't be a level. Weight in a distant band can pull a mark far out, and the centre too.", "The shares of the highest filled and the lowest empty state are means over any states that are degenerate with them. Those within 0.3 eV can differ, since a flatter band nearby can outweigh that state.", "The rest of the states lies in shells that aren't named, such as most elements' outer s, or in no orbital, as between the atoms. Most metals' empty p shells aren't projected on, so their neighbours' counts and shares take in part of that weight.", "The remaining notes are on the crystal's structure and ground state.", "r²SCAN can choose the wrong magnetic order, or give one to a crystal that really has none."], "caution": "The crystal's structure or ground state is in some doubt; see the notes after the results.", "structure": {"cell": {"a": 4.909, "b": 4.999, "c": 4.94, "alpha": 91.14, "beta": 98.61, "gamma": 106.46}, "sites": [["K", "1a", 0, 0, 0], ["Cu", "1a", 0.4981, 0.5072, 0.5047], ["H", "1a", 0.5047, 1.0122, 0.4892], ["F", "1a", 0.1683, 0.2911, 0.5759], ["F", "1a", 0.3176, 0.5685, 0.1858], ["F", "1a", 0.4525, 0.8425, 0.6655], ["F", "1a", 0.5477, 0.1608, 0.3368], ["F", "1a", 0.6794, 0.4391, 0.8204], ["F", "1a", 0.8293, 0.7169, 0.4301]], "relaxed_in": "r²SCAN", "starting_structure": "a calculated one from the Alexandria database"}, "values": {"filled_shells": {"K 3p": {"electrons_per_atom": 6.0, "centre_eV": -9.08, "lower_mark_eV": -9.1, "upper_mark_eV": -9.0}, "Cu 3d": {"electrons_per_atom": 8.5, "centre_eV": -3.95, "lower_mark_eV": -5.3, "upper_mark_eV": -0.8}, "H 1s": {"electrons_per_atom": 0.3, "centre_eV": -6.23, "lower_mark_eV": -6.6, "upper_mark_eV": -4.5}, "F 2p": {"electrons_per_atom": 5.5, "centre_eV": -1.77, "lower_mark_eV": -4.7, "upper_mark_eV": -0.3}}, "shares_within_0.3_eV_of_the_valence_band_top_percent": {"F 2p": 90, "Cu 3d": 9, "the rest": 1}, "shares_within_0.3_eV_of_the_conduction_band_bottom_percent": {"F 2p": 57, "Cu 3d": 40, "the rest": 2}, "shares_of_the_highest_filled_state_percent": {"F 2p": 95, "Cu 3d": 4}, "shares_of_the_lowest_empty_state_percent": {"F 2p": 64, "Cu 3d": 33, "the rest": 2}, "other_spins_edge_below_the_valence_band_top_eV": 0.04, "other_spins_edge_above_the_conduction_band_bottom_eV": 0.03, "top_and_bottom_have_opposite_spins": true}, "ground_state": {"method": "r²SCAN", "program": "our DFT code", "energy_above_hull_meV_per_atom": 41, "magnetic_order": "ferromagnetic", "kind_of_order_is_decided_in_this_method": false}, "notes_on_the_results": {"notes": ["The highest energy at which K 3p holds most of the states is −8.99 eV, and the next band begins 2.35 eV above that.", "The remaining notes are on the crystal's structure and ground state.", "The magnetic order is undecided, since the lowest states are too close to rank with confidence.", "Without a U, the gap in r²SCAN of a compound with moments on an open d shell can be several times too narrow."]}, "run_times": {"this_property": ["Our DFT code, r²SCAN single point with density of states (9 atoms, 180 k-points, 12×12×12 k-mesh for the density of states, spin-polarised): 52 s on 16 vCPUs (AMD EPYC)."]}}